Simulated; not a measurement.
{"formula": "Ca3EuN2I2", "space_group": "Pm", "property": "relaxed structure and formation energy", "method": {"name": "r²SCAN", "program": "dft", "known_error": "On compounds other than oxides and halides in our tests, it missed measured formation enthalpies by 0.06 eV per atom and volumes by 1.6% on average. Its competing phases and elements may have used any of our builds. Put on one zero, their energies agreed within 0.13 meV per atom in nine of ten, but about one magnetic run in fifty ended in another state."}, "notes": ["A learned potential took the relaxation's first steps, and DFT finished it. No distortion of lower symmetry was looked for, except any that an order of spins or orbitals brings, so the crystal may be unstable against one.", "The values with spin–orbit coupling rest on a further run, with no atom moved and the spins started along c. All the others leave it out.", "The hull is built from a list of measured and predicted phases of these elements, in the same method. Most of those were relaxed by a learned potential and then loosely by DFT, which in a few left the potential's cell as it was.", "A label such as Ca1 counts that element's sites, in the structure's order.", "r²SCAN can make the volume of a compound of divalent Eu 5% too small.", "Its two gaps alone don't show whether spin–orbit coupling has inverted the bands.", "With spin–orbit coupling a gap in r²SCAN is usually too narrow, unless the bands are inverted, so it needn't be nearer the real one than the gap without.", "r²SCAN can choose the wrong magnetic order, or give one to a crystal that really has none."], "structure": {"cell": {"a": 6.635, "b": 3.825, "c": 7.696, "beta": 106.78}, "sites": [["Ca", "1a", 0, 0, 0], ["Ca", "1a", 0.4408, 0, 0.3295], ["Ca", "1b", 0.4969, 0.5, 0.0026], ["Eu", "1b", 0.9443, 0.5, 0.3365], ["N", "1a", 0.7185, 0, 0.1669], ["N", "1b", 0.2214, 0.5, 0.1659], ["I", "1a", 0.2257, 0, 0.6774], ["I", "1b", 0.7186, 0.5, 0.6711]], "relaxed_in": "r²SCAN", "before_relaxation": {"source": "a calculated one, made by putting other elements into a structure from the Materials Project or the Crystallography Open Database and relaxing it with the learned potential PET-OMat", "space_group": "Pm", "cell": {"a": 6.648, "b": 3.837, "c": 7.753, "beta": 106.64}, "sites": [["Ca", "1a", 0, 0, 0], ["Ca", "1a", 0.4405, 0, 0.3314], ["Ca", "1b", 0.4958, 0.5, 0.0034], ["Eu", "1b", 0.9432, 0.5, 0.3362], ["N", "1a", 0.7206, 0, 0.17], ["N", "1b", 0.2197, 0.5, 0.1679], ["I", "1a", 0.2241, 0, 0.6761], ["I", "1b", 0.7178, 0.5, 0.6711]]}}, "values": {"formation_energy_eV_per_atom": -1.37, "energy_above_hull_meV_per_atom": 12, "cohesive_energy_eV_per_atom": 3.94, "band_gap_eV": 0.29, "gap_is_direct": false, "least_direct_gap_eV": 0.32, "density_g_per_cm3": 4.92, "volume_Å3_per_atom": 23.38, "magnetic_order": "ferromagnetic", "kind_of_order_is_decided_in_this_method": true, "net_moment_μB_per_formula_unit": 7.0, "formation_energy_with_spin_orbit_eV_per_atom": -1.364, "band_gap_with_spin_orbit_eV": 0.13, "dimensions_of_bonding": 3, "is_polar": true, "nearest_neighbours_Å": {"Ca–N": 2.5, "Eu–N": 2.55, "Ca–I": 3.25}, "neighbours": {"Ca1": "3 N (2 at 2.52 and 1 at 2.55 Å), 3 I (1 at 3.25 and 2 at 3.29 Å) and 1 Ca at 3.27 Å [CaN₃I₃ octahedron, angles 71 to 99°]", "Ca2": "3 N at 2.51 Å, 3 Ca at 3.27 Å and 3 I (2 at 3.34 and 1 at 3.38 Å) [CaN₃I₃ octahedron, angles 69 to 99°]", "Ca3": "3 N (1 at 2.50 and 2 at 2.52 Å), 3 I (2 at 3.25 and 1 at 3.29 Å) and 2 Ca at 3.27 Å [CaN₃I₃ octahedron, angles 71 to 99°]", "Eu": "3 N at 2.55 Å, 7 Ca (3 at 3.32, 2 at 3.82 and 2 at 3.84 Å), 3 I (1 at 3.33 and 2 at 3.35 Å) and 2 Eu at 3.83 Å [EuN₃I₃ octahedron, angles 70 to 98°]", "N1": "4 Ca (1 at 2.51, 2 at 2.52 and 1 at 2.55 Å) and 2 Eu at 2.55 Å", "N2": "5 Ca (1 at 2.50, 2 at 2.51 and 2 at 2.52 Å) and 1 Eu at 2.55 Å", "I1": "4 Ca (3 at 3.25 and 1 at 3.38 Å) and 2 Eu at 3.35 Å", "I2": "5 Ca (3 at 3.29 and 2 at 3.34 Å) and 1 Eu at 3.33 Å"}, "lowest_mixture_of_other_formulas": [{"formula": "Ca2NI", "space_group": "P6_3/mmc", "share_of_atoms": 0.75, "formation_energy_eV_per_atom": -1.38, "structure_is_from": "the Materials Project"}, {"formula": "Eu2NI", "space_group": "P6_3/mmc", "share_of_atoms": 0.25, "formation_energy_eV_per_atom": -1.39, "structure_is_by_analogy": true}], "energy_above_that_mixture_meV_per_atom": 12}, "notes_on_the_results": {"notes": ["Through their 3 N and 3 I, Ca1 and Ca2 each share edges with 8 Ca and 4 Eu, and corners with 6 Ca (Ca–N/I–Ca 178 to 180°). Through its 3 N and 3 I, Ca3 shares edges with 10 Ca and 2 Eu, and corners with 6 Eu. Through its 3 N and 3 I, Eu shares edges with 10 Ca and 2 Eu, and corners with 6 Ca.", "The formation energy is relative to fcc Ca, distorted bcc Eu (antiferromagnetic in r²SCAN), N₂ molecules and solid I₂.", "Another structure of this formula, one from OQMD in space group P3m1, lies 7 meV per atom below the crystal. That structure has a formation energy of −1.377 eV per atom and 23.3 Å³ per atom, and is listed with 8 atoms in its primitive cell. On its own mesh of k-points, that structure's gap is 0.3 eV in r²SCAN (a full calculation may find another magnetic order, and a gap that differs by about 1 eV).", "The band gap is indirect, from the zone-boundary point k = (0, 0.5, 0.5) to the zone-boundary point k = (0.5, 0.5, −0.5). Both edges of the gap belong to the majority spin. The least direct gap within one spin lies at the zone-boundary point k = (0.5, 0.5, −0.5). r²SCAN puts europium's filled 4f states too high, so the real gap may be much wider than r²SCAN's. Here k is in the reciprocal axes of the conventional cell."]}, "run_times": {"relaxation_and_ground_state": ["r²SCAN single point, 12 runs (spin-polarised): from 17 s (8 atoms, 72 k-points, light settings) to 34 s (16 atoms, 40 k-points, light settings) on 4 vCPUs (Intel Xeon), summing to 5.2 min.", "r²SCAN single point, 6 runs (spin-polarised): from 6 s (16 atoms, 48 k-points, light settings) to 22 s (32 atoms, 18 k-points, light settings) on 16 vCPUs, summing to 82 s.", "r²SCAN relaxation (8 atoms, 100 k-points, spin-polarised, 5 steps): 18 s on 16 vCPUs (Intel Xeon).", "r²SCAN single point with band energies, 2 runs (8 atoms, 240 k-points, spin-polarised): 11 s (bands at 38 k-points) and 25 s (bands at 209 k-points) on 16 vCPUs.", "r²SCAN single point with band energies (8 atoms, 72 k-points, bands at 12 k-points, spin-polarised): 28 s on 4 vCPUs (Intel Xeon).", "r²SCAN+SOC single point with band energies, 2 runs (8 atoms, 72 k-points): 22 s (bands at 12 k-points) and 41 s (with a search for the band edges over many further k-points) on 16 vCPUs (Intel Xeon).", "Together these used 76 vCPU-minutes."]}}